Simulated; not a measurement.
{"formula": "PdAg8Au3", "space_group": "P2/m", "property": "Bader charges", "method": {"name": "r²SCAN, with Bader's analysis of the density", "program": "our DFT code", "known_error": "In our tests on over 100 crystals, our DFT code's and VASP's mean charges of an element differed by 0.01 e in the median, and by about 0.3 e at most, in perchlorates, where our DFT code's match a calculation with all the electrons."}, "notes": ["A Bader charge is not an oxidation state: in a salt it's usually smaller, and in an alloy it also counts how the atoms share the space.", "Our own script averages the atoms' charges, and gives any maximum of the density on a bond between two like atoms of a non-metal or metalloid to those atoms.", "Electrons between the atoms, as in an electride, count as an atom's unless the density has a maximum there.", "The values leave out spin–orbit coupling."], "values": {"mean_charges_e": {"Pd": -0.17, "Ag": 0.12, "Au": -0.27}, "mean_basin_volumes_Å3": {"Pd": 17.2, "Ag": 16.3, "Au": 19.2}}, "structure": {"cell": {"a": 5.021, "b": 5.771, "c": 7.075, "beta": 90.63}, "sites": [["Pd", "1a", 0, 0, 0], ["Ag", "2j", 0.5, 0.2473, 0], ["Ag", "2m", 0.3315, 0, 0.332], ["Ag", "4o", 0.1657, 0.2474, 0.6692], ["Au", "1b", 0, 0.5, 0], ["Au", "2n", 0.3332, 0.5, 0.3352]], "relaxed_in": "r²SCAN", "starting_structure": "a calculated one from the Alexandria database"}, "ground_state": {"method": "r²SCAN", "program": "our DFT code", "energy_above_hull_meV_per_atom": 7, "magnetic_order": "none"}, "run_times": {"this_property": ["Our DFT code, r²SCAN single point with Bader charges (12 atoms, 420 k-points): 24 s on 16 vCPUs (AMD EPYC)."]}}